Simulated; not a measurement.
{"formula": "C14H24Cu2O22", "space_group": "P-1", "property": "Bader charges", "method": {"name": "r²SCAN+rVV10, with Bader's analysis of the density", "program": "our DFT code", "known_error": "In our tests on over 100 crystals, our DFT code's and VASP's mean charges of an element differed by 0.01 e in the median, and by about 0.3 e at most, in perchlorates, where our DFT code's match a calculation with all the electrons."}, "notes": ["Sites are numbered by element in the order of the structure's list, and are given only where an element's atoms differ by 0.05 e or more.", "A Bader charge is not an oxidation state: in a salt it's usually smaller, and in an alloy it also counts how the atoms share the space.", "Our own script averages the atoms' charges, and gives any maximum of the density on a bond between two like atoms of a non-metal or metalloid to those atoms.", "The remaining notes are on the crystal's structure and ground state.", "r²SCAN binds monovalent Cu in oxides too weakly against divalent Cu and the metal, by about 0.1 eV for each Cu atom in our test against measurement. So it makes Cu₂O unstable against CuO and Cu, though the real one is stable.", "Without a U, the gap in r²SCAN+rVV10 of a compound with moments on an open d shell can be several times too narrow.", "r²SCAN+rVV10 can choose the wrong magnetic order, or give one to a crystal that really has none."], "caution": "The crystal's structure or ground state is in some doubt; see the notes after the results.", "values": {"mean_charges_e": {"Cu": 1.29, "H": 0.55, "C": 0.8, "O": -1.22}, "charges_of_unlike_sites_e": {"H1": 0.1, "H2": 0.64, "H3": 0.66, "H4": 0.63, "H5": 0.62, "H6": 0.63, "H7": 0.09, "H8": 0.65, "H9": 0.64, "H10": 0.65, "H11": 0.64, "H12": 0.64, "C1": -0.01, "C2": 0.5, "C3": 1.76, "C4": 0.51, "C5": 1.08, "C6": -0.03, "C7": 1.76, "O1": -1.23, "O2": -1.21, "O3": -1.14, "O4": -1.2, "O5": -1.29, "O6": -1.22, "O7": -1.24, "O8": -1.19, "O9": -1.26, "O10": -1.22, "O11": -1.27}, "mean_basin_volumes_Å3": {"Cu": 10.4, "H": 2.3, "C": 5.6, "O": 15.7}}, "structure": {"cell": {"a": 7.671, "b": 8.636, "c": 9.347, "alpha": 61.74, "beta": 81.61, "gamma": 67.48}, "sites": [["Cu", "2i", 0.1681, 0.1088, 0.3453], ["H", "2i", 0.0078, 0.3512, 0.7887], ["H", "2i", 0.0984, 0.6391, 0.845], ["H", "2i", 0.1332, 0.6172, 0.6802], ["H", "2i", 0.2704, 0.4208, 0.5838], ["H", "2i", 0.3014, 0.6061, 0.4569], ["H", "2i", 0.3356, 0.6581, 0.9055], ["H", "2i", 0.3599, 0.9278, 0.8973], ["H", "2i", 0.4098, 0.819, 0.5593], ["H", "2i", 0.4425, 0.4293, 0.2338], ["H", "2i", 0.4459, 0.6993, 0.1638], ["H", "2i", 0.4334, 0.2708, 0.2009], ["H", "2i", 0.5071, 0.8706, 0.3935], ["C", "2i", 0.008, 0.7824, 0.1266], ["C", "2i", 0.0576, 0.0666, 0.8114], ["C", "2i", 0.1288, 0.1237, 0.6402], ["C", "2i", 0.1474, 0.0861, 0.0145], ["C", "2i", 0.2056, 0.7512, 0.0637], ["C", "2i", 0.2199, 0.9412, 0.9455], ["C", "2i", 0.2896, 0.1688, 0.016], ["O", "2i", 0.0353, 0.6479, 0.756], ["O", "2i", 0.0751, 0.0659, 0.5589], ["O", "2i", 0.0763, 0.0169, 0.1716], ["O", "2i", 0.2367, 0.6373, 0.9866], ["O", "2i", 0.2368, 0.2136, 0.5939], ["O", "2i", 0.2841, 0.5342, 0.571], ["O", "2i", 0.3081, 0.1794, 0.1443], ["O", "2i", 0.3351, 0.6582, 0.1983], ["O", "2i", 0.379, 0.2205, 0.8918], ["O", "2i", 0.3839, 0.8751, 0.4408], ["O", "2i", 0.4825, 0.698, 0.7556]], "relaxed_in": "r²SCAN+rVV10", "starting_structure": "a measured one from the Crystallography Open Database"}, "ground_state": {"method": "r²SCAN+rVV10", "program": "our DFT code", "energy_above_hull_meV_per_atom": 133, "magnetic_order": "ferromagnetic", "kind_of_order_is_decided_in_this_method": false}, "notes_on_the_results": {"notes": ["The remaining notes are on the crystal's structure and ground state.", "The magnetic order is undecided, since the lowest states are too close to rank with confidence.", "The gap depends on the order: in r²SCAN+rVV10 and on the same k-points, another state, with opposed spins and no net moment, has a gap that is 0.07 eV wider."]}, "run_times": {"this_property": ["Our DFT code, r²SCAN+rVV10 single point with Bader charges (62 atoms, 96 k-points, spin-polarised): 2.3 min on 16 vCPUs (AMD EPYC)."]}}